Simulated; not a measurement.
{"formula": "GdCrIrO6", "space_group": "P-31c", "property": "magnetic ground state among collinear orders", "method": {"name": "r²SCAN+U (U = 1 eV on Cr)", "program": "dft", "known_error": "On oxides and halides with a U in our tests, it told rightly whether a magnet has a net moment or is an antiferromagnet in 158 of 184, missed measured ordered moments by 0.3 μB on average, and gave an order to 10 of 11 that really have none. Its competing phases and elements may have used any of our builds. Put on one zero, their energies agreed within 0.13 meV per atom in nine of ten, but about one magnetic run in fifty ended in another state."}, "notes": ["The moments are spins alone, and a site's is that within a sphere whose radius is about 0.4 of its atom's shortest bond. That holds only a third to three quarters of a 4d or 5d ion's spin.", "The values with spin–orbit coupling rest on a further run, with no atom moved and the spins started along c. All the others leave it out.", "The magnetic orders were compared without spin–orbit coupling, which is strong on Ir, and can change which is lowest."], "caution": "Some of these results are doubtful; see the notes after them.", "values": {"magnetic_order": "ferrimagnetic", "kind_of_order_is_decided_in_this_method": true, "net_moment_μB_per_formula_unit": 7.0, "magnetisation_T": 0.74, "site_moments_μB": {"Gd": 6.85, "Cr": 2.22, "Ir": -1.02, "O": -0.19}, "with_spin_orbit": {"sizes_of_spin_moments_μB": {"Gd": 6.82, "Cr": 2.22, "Ir": 0.95, "O": 0.18}, "net_spin_moment_μB_per_formula_unit": 7.13}, "without_it_on_the_same_k_points": {"sizes_of_spin_moments_μB": {"Gd": 6.85, "Cr": 2.22, "Ir": 1.02, "O": 0.19}, "net_spin_moment_μB_per_formula_unit": 7.0}, "list_of_orders": [{"order": "the ground state's order (spins opposed in all of the Cr–Ir pairs at 2.95 Å, all at 4.95 Å, none of the Gd–Gd pairs at 4.95 Å and none of the Cr–Gd pairs at 3.85 Å)", "energy_meV_per_magnetic_atom": -116}, {"order": "spins opposed in all of the Cr–Ir pairs at 2.95 Å, none at 4.95 Å, all of the Gd–Gd pairs at 4.95 Å and half of the Cr–Gd pairs at 3.85 Å", "energy_meV_per_magnetic_atom": -113}, {"order": "spins opposed in all of the Cr–Ir pairs at 2.95 Å, none at 4.95 Å, none of the Gd–Gd pairs at 4.95 Å and half of the Cr–Gd pairs at 3.85 Å", "energy_meV_per_magnetic_atom": -113}, {"order": "Cr opposed to Gd and Ir (spins opposed in all of the Cr–Ir pairs at 2.95 Å, all at 4.95 Å, none of the Gd–Gd pairs at 4.95 Å and all of the Cr–Gd pairs at 3.85 Å)", "energy_meV_per_magnetic_atom": -106}, {"order": "Cr and Ir opposed to Gd (spins opposed in none of the Cr–Ir pairs at 2.95 Å, none at 4.95 Å, none of the Gd–Gd pairs at 4.95 Å and all of the Cr–Gd pairs at 3.85 Å)", "energy_meV_per_magnetic_atom": -12.4}, {"order": "parallel spins", "energy_meV_per_magnetic_atom": 0}]}, "structure": {"cell": {"a": 5.102, "c": 9.819}, "sites": [["Gd", "2b", 0, 0, 0], ["Cr", "2c", "1/3", "2/3", 0.25], ["Ir", "2d", "2/3", "1/3", 0.25], ["O", "12i", 0.0022, 0.3654, 0.6419]], "relaxed_in": "r²SCAN+U (U = 1 eV on Cr)", "starting_structure": "a calculated one from the Open Quantum Materials Database"}, "ground_state": {"method": "r²SCAN+U", "program": "dft", "energy_above_hull_meV_per_atom": 51}, "notes_on_the_results": {"notes": ["By their coarse meshes of k-points, the list's energies can be several meV off.", "Cr and Ir spins are opposed in all of the Cr–Ir pairs at 2.95 Å.", "This is the lowest state found from 22 collinear starts. The list's distances and energies, per Gd or Cr or Ir atom, are from rougher runs with fewer k-points, on the structure relaxed from parallel spins. With the two compared states relaxed and with the full k-points, this state lies 132 meV per Gd or Cr or Ir atom below parallel spins. The list leaves out further states, from −111 up.", "The electrons with a U may settle in several states, and this is the lowest that a search found in this cell.", "The crystal has moments on Ir, which has no U, and in our tests on such compounds so narrow a gap in r²SCAN+U was typically a seventh of HSE06's."]}}